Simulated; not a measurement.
{"material": "Pm-3m RuAl(110) on P6₃/mmc Cd(0001)", "family": "joints between two conductors", "design": {"substrate": "Cd", "film": "RuAl", "fit": 1}, "method": "One abrupt interface between two stoichiometric slabs in vacuum, at 0 K, with the film strained to the substrate. Indices are on the axes of each space group's standard setting. Each crystal was relaxed beforehand in r²SCAN+rVV10 in VASP. The learned potential PET-MAD ranked its faces and endings, and with D3 chose the arrangement, and but for magnetic metals and some other magnets set the film's thinning and inner displacements and each slab's far face, which DFT holds as they are. r²SCAN+rVV10 in our DFT code (PAW, 480 eV, dipole correction) relaxed up to 6 Å on each side of the interface, and the same atoms of each slab alone, for up to three pairs of endings. The values are those of the pair with the highest work of separation less the cost of its two cuts, which is the potential's less what the bare slabs gain in DFT.", "check_against_measurements": {"summary": "The works were compared with published values for 30 pairs. The 6 pairs of solid elements, whose values rest on estimated surface energies, were 0.27 J/m² off (root mean square), but the 24 of a metal on a carbide, nitride or boride, mostly measured as liquid drops and then raised by 28% (the median by which the solid metals' calculated surface energies exceed their liquids' measured surface tensions), were 1.3 J/m² too high on average, and their differences hardly beat predicting none (1.15 against 1.26 J/m²). The work functions of 41 faces, nearly all of elements, were 0.31 eV off, and 0.11 eV too low on average. Works between other compounds, and the distance, are unchecked. About a fifth of the library was added after this comparison: most of its magnets, ordered alloys and semimetals, every crystal of over 24 atoms, and those with Pr, Nd or a noble gas.", "properties": {"work of separation": {"bar": "missed, with an error in a change of 1.18 J/m², against a bar of 0.45 and 1.44 for predicting no change", "least_change_taken_as_resolved": "1.45 J/m²"}, "contact potential": {"bar": "missed, with an error in a change of 0.41 eV, against a bar of 0.30 and 0.82 for predicting no change", "least_change_taken_as_resolved": "0.45 eV"}}}, "warnings": ["Nothing tests how far the two crystals would react in time, or whether this interface could be grown. Other faces, endings or oxygen contents can give very different values."], "substrate": {"formula": "Cd", "space_group": "P6_3/mmc", "lattice_lengths_A": [2.981, 2.981, 5.549], "face": "(0001)", "cells_in_the_ending": 1, "outer_planes_before_relaxing": "Cd, Cd at 2.8 Å", "bare_work_function_eV": 3.85}, "film": {"formula": "RuAl", "space_group": "Pm-3m", "lattice_lengths_A": [2.979, 2.979, 2.979], "face": "(110)", "cells_in_the_ending": 1, "outer_planes_before_relaxing": "RuAl, RuAl at 2.1 Å", "on_the_relaxed_bare_face": "each element's outermost atom lies at a depth of 0.0 Å for Ru and 0.0 Å for Al", "note": "The lattice lengths are the unstrained crystal's, and the bare levels the strained film's.", "bare_work_function_eV": 4.81}, "fit": "6 cells of RuAl(110) on 10 of Cd(0001), with [1-11] along [1-100], in 77.0 Å² and 122 atoms; the film is strained by +2.1% and +0.1% in the plane and −0.6% along its normal", "values": {"work_of_separation_J_per_m2": 2.24, "shortest_distance_across_A": 2.69, "contact_potential_eV": 0.97}, "standard_errors": {}, "definitions": {"work_of_separation_J_per_m2": "The energy to part the interface into two relaxed slabs, with the film still strained.", "shortest_distance_across_A": "The shortest distance between an atom of the substrate and one of the film.", "contact_potential_eV": "The film's work function less the substrate's, on the bare faces that join."}, "search": ["the learned potential PET-MAD, with D3's dispersion, relaxed 32 placings, and has a work of separation of 2.44 J/m² for this one", "Cd ends, before relaxing and in one cell of its face, in Cd, Cd at 2.8 Å", "RuAl ends, before relaxing and in one cell of its face, in RuAl, RuAl at 2.1 Å"], "other_endings": [], "bonding": "shortest distance across 2.69 Å (Ru–Cd, the film's atom first); contacts within 1.17 times their covalent radii and 0.7 Å of both atoms' shortest: Ru–Cd 22.1 per nm² at 2.69–3.24 Å, Al–Cd 9.1 per nm² at 2.69–3.05 Å", "structure": {"cell_A": [[0.0, 5.163, 0.0], [-14.904, 0.0, 0.0], [0.0, 0.0, 38.4]], "symbols": "Cd Cd Cd Cd Cd Cd Cd Cd Cd Cd Cd Cd Cd Cd Cd Cd Cd Cd Cd Cd Cd Cd Cd Cd Cd Cd Cd Cd Cd Cd Cd Cd Cd Cd Cd Cd Cd Cd Cd Cd Cd Cd Cd Cd Cd Cd Cd Cd Cd Cd Ru Al Ru Al Ru Al Ru Al Ru Al Ru Al Ru Al Ru Al Ru Al Ru Al Ru Al Ru Al Ru Al Ru Al Ru Al Ru Al Ru Al Ru Al Ru Al Ru Al Ru Al Ru Al Ru Al Ru Al Ru Al Ru Al Ru Al Ru Al Ru Al Ru Al Ru Al Ru Al Ru Al Ru Al Ru Al Ru Al", "substrate_atoms": 50, "positions_from_the_learned_potential_A": [[-10.44, 0.86, 7.37], [-11.93, 1.72, 10.18], [-10.43, 0.86, 12.9], [-11.94, 1.72, 15.47], [-10.57, 0.9, 17.99], [-11.93, 3.44, 7.37], [-13.42, 4.3, 10.18], [-11.92, 3.44, 12.9], [-13.43, 4.34, 15.5], [-11.88, 3.53, 17.97], [-7.46, 0.86, 7.37], [-8.95, 1.72, 10.18], [-7.45, 0.86, 12.9], [-8.91, 1.73, 15.53], [-7.63, 0.83, 18.2], [-8.95, 3.44, 7.37], [-10.44, 4.3, 10.18], [-8.94, 3.44, 12.9], [-10.38, 4.29, 15.53], [-8.95, 3.37, 18.31], [-4.48, 0.86, 7.37], [-5.96, 1.72, 10.18], [-4.47, 0.86, 12.9], [-5.95, 1.74, 15.7], [-4.41, 0.94, 18.26], [-5.97, 3.44, 7.37], [-7.46, 4.3, 10.18], [-5.96, 3.44, 12.9], [-7.43, 4.31, 15.56], [-6.03, 3.55, 18.25], [-1.5, 0.86, 7.37], [-2.98, 1.72, 10.18], [-1.49, 0.86, 12.9], [-2.98, 1.72, 15.54], [-1.39, 0.72, 18.22], [-2.99, 3.44, 7.37], [-4.47, 4.3, 10.18], [-2.98, 3.44, 12.9], [-4.47, 4.32, 15.68], [-2.99, 3.35, 18.24], [-13.42, 0.86, 7.37], [-0.0, 1.72, 10.18], [-13.41, 0.86, 12.9], [-0.0, 1.72, 15.65], [-13.43, 0.97, 18.36], [-0.0, 3.44, 7.37], [-1.49, 4.3, 10.18], [-0.0, 3.44, 12.9], [-1.51, 4.29, 15.59], [-14.8, 3.45, 18.13], [-3.65, 4.66, 31.03], [-6.13, 3.8, 31.0], [-4.89, 2.94, 28.95], [-4.89, 0.36, 28.98], [-3.65, 4.66, 26.9], [-6.13, 3.8, 26.88], [-4.9, 2.94, 24.81], [-4.89, 0.36, 24.84], [-3.65, 4.66, 22.77], [-6.13, 3.78, 22.7], [-4.81, 2.88, 20.57], [-4.95, 0.28, 20.82], [-6.13, 1.22, 31.03], [-8.62, 0.36, 31.0], [-7.37, 4.66, 28.95], [-7.38, 2.08, 28.98], [-6.13, 1.22, 26.9], [-8.62, 0.36, 26.88], [-7.38, 4.66, 24.8], [-7.39, 2.08, 24.83], [-6.13, 1.2, 22.78], [-8.61, 0.35, 22.68], [-7.39, 4.59, 20.53], [-7.3, 2.05, 20.76], [-11.1, 4.66, 31.03], [-13.58, 3.8, 31.0], [-12.34, 2.94, 28.95], [-12.34, 0.36, 28.98], [-11.1, 4.66, 26.9], [-13.58, 3.8, 26.88], [-12.34, 2.94, 24.78], [-12.35, 0.37, 24.82], [-11.1, 4.65, 22.76], [-13.59, 3.8, 22.66], [-12.41, 2.85, 20.52], [-12.26, 0.29, 20.74], [-8.62, 2.94, 31.03], [-11.1, 2.08, 31.0], [-9.86, 1.22, 28.95], [-9.86, 3.8, 28.98], [-8.62, 2.94, 26.9], [-11.1, 2.08, 26.88], [-9.86, 1.21, 24.79], [-9.85, 3.79, 24.82], [-8.61, 2.93, 22.74], [-11.1, 2.07, 22.65], [-9.75, 1.26, 20.52], [-9.93, 3.82, 20.78], [-13.58, 1.22, 31.03], [-1.16, 0.36, 31.0], [-14.83, 4.66, 28.95], [-14.83, 2.08, 28.98], [-13.58, 1.22, 26.9], [-1.16, 0.36, 26.88], [-14.82, 4.66, 24.79], [-14.81, 2.07, 24.82], [-13.59, 1.22, 22.72], [-1.17, 0.39, 22.68], [-14.82, 4.75, 20.52], [-0.0, 2.13, 20.74], [-1.16, 2.94, 31.03], [-3.65, 2.08, 31.0], [-2.41, 1.22, 28.95], [-2.41, 3.8, 28.98], [-1.16, 2.94, 26.9], [-3.65, 2.08, 26.88], [-2.4, 1.22, 24.81], [-2.41, 3.8, 24.84], [-1.17, 2.96, 22.77], [-3.65, 2.08, 22.75], [-2.51, 1.29, 20.57], [-2.36, 3.89, 20.81]], "relaxed_positions_A": [[-10.44, 0.86, 7.37], [-11.93, 1.72, 10.18], [-10.43, 0.86, 12.9], [-11.96, 1.73, 15.47], [-10.54, 0.88, 18.0], [-11.93, 3.44, 7.37], [-13.42, 4.3, 10.18], [-11.92, 3.44, 12.9], [-13.44, 4.34, 15.48], [-11.88, 3.51, 17.97], [-7.46, 0.86, 7.37], [-8.95, 1.72, 10.18], [-7.45, 0.86, 12.9], [-8.91, 1.75, 15.55], [-7.59, 0.84, 18.21], [-8.95, 3.44, 7.37], [-10.44, 4.3, 10.18], [-8.94, 3.44, 12.9], [-10.38, 4.3, 15.54], [-8.95, 3.37, 18.37], [-4.48, 0.86, 7.37], [-5.96, 1.72, 10.18], [-4.47, 0.86, 12.9], [-5.95, 1.74, 15.72], [-4.42, 0.91, 18.28], [-5.97, 3.44, 7.37], [-7.46, 4.3, 10.18], [-5.96, 3.44, 12.9], [-7.43, 4.31, 15.54], [-6.03, 3.53, 18.29], [-1.5, 0.86, 7.37], [-2.98, 1.72, 10.18], [-1.49, 0.86, 12.9], [-2.98, 1.73, 15.51], [-1.38, 0.73, 18.23], [-2.99, 3.44, 7.37], [-4.47, 4.3, 10.18], [-2.98, 3.44, 12.9], [-4.47, 4.32, 15.69], [-2.99, 3.37, 18.27], [-13.42, 0.86, 7.37], [-0.0, 1.72, 10.18], [-13.41, 0.86, 12.9], [-0.01, 1.72, 15.66], [-13.41, 0.94, 18.39], [-0.0, 3.44, 7.37], [-1.49, 4.3, 10.18], [0.0, 3.44, 12.9], [-1.52, 4.31, 15.58], [-14.83, 3.42, 18.14], [-3.65, 4.66, 31.08], [-6.13, 3.8, 31.05], [-4.89, 2.94, 29.0], [-4.89, 0.36, 29.03], [-3.65, 4.66, 26.95], [-6.13, 3.8, 26.93], [-4.9, 2.94, 24.84], [-4.89, 0.36, 24.88], [-3.65, 4.67, 22.81], [-6.13, 3.77, 22.72], [-4.79, 2.86, 20.6], [-4.95, 0.25, 20.86], [-6.13, 1.22, 31.08], [-8.62, 0.36, 31.05], [-7.37, 4.66, 29.0], [-7.37, 2.08, 29.03], [-6.13, 1.22, 26.95], [-8.62, 0.36, 26.93], [-7.38, 4.66, 24.83], [-7.38, 2.08, 24.87], [-6.13, 1.2, 22.81], [-8.61, 0.35, 22.71], [-7.4, 4.6, 20.57], [-7.3, 2.05, 20.8], [-11.1, 4.66, 31.08], [-13.58, 3.8, 31.05], [-12.34, 2.94, 29.0], [-12.34, 0.36, 29.03], [-11.1, 4.66, 26.95], [-13.58, 3.8, 26.93], [-12.34, 2.95, 24.82], [-12.35, 0.37, 24.86], [-11.1, 4.66, 22.8], [-13.59, 3.8, 22.68], [-12.39, 2.87, 20.55], [-12.26, 0.3, 20.8], [-8.62, 2.94, 31.08], [-11.1, 2.08, 31.05], [-9.86, 1.22, 29.0], [-9.86, 3.8, 29.03], [-8.61, 2.94, 26.95], [-11.1, 2.08, 26.93], [-9.86, 1.21, 24.82], [-9.85, 3.79, 24.86], [-8.61, 2.93, 22.79], [-11.1, 2.07, 22.69], [-9.77, 1.26, 20.56], [-9.92, 3.82, 20.84], [-13.58, 1.22, 31.08], [-1.16, 0.36, 31.05], [-14.83, 4.66, 29.0], [-14.83, 2.08, 29.03], [-13.58, 1.22, 26.95], [-1.16, 0.36, 26.93], [-14.82, 4.66, 24.82], [-14.81, 2.08, 24.86], [-13.59, 1.22, 22.77], [-1.16, 0.39, 22.71], [-14.81, 4.74, 20.55], [0.01, 2.13, 20.78], [-1.16, 2.94, 31.08], [-3.65, 2.08, 31.05], [-2.41, 1.22, 29.0], [-2.41, 3.8, 29.03], [-1.16, 2.94, 26.95], [-3.65, 2.08, 26.93], [-2.4, 1.22, 24.84], [-2.4, 3.8, 24.88], [-1.16, 2.96, 22.8], [-3.65, 2.08, 22.79], [-2.52, 1.32, 20.6], [-2.35, 3.92, 20.85]], "largest_force_eV_per_A": 0.02}, "run_times": ["structure search with the learned potential PET-MAD and D3 (122 atoms): 118 s on 16 vCPUs (AMD EPYC).", "r²SCAN+rVV10 relaxation of a slab in our DFT code, 3 runs (50 to 122 atoms): 25 to 372 s each on 16 vCPUs (AMD EPYC).", "r²SCAN+rVV10 single point of a slab in our DFT code, 3 runs (50 to 122 atoms): 23 to 280 s each on 16 vCPUs (AMD EPYC)."]}